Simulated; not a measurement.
{"formula": "CrVO3", "space_group": "P1", "property": "electric field gradients and quadrupole couplings", "method": {"name": "r²SCAN+U (U = 1 eV on Cr and 1 eV on V)", "program": "dft", "known_error": "In our tests on 74 crystals, none a known magnet or with a U, 83 quadrupole couplings lay typically 10% from the measured ones, but small ones can be far off, and in four salts with nearly degenerate d orbitals Fe's Mössbauer splittings were mostly 1.6 to 3 times too large."}, "notes": ["The gradients are for atoms at rest. Vzz is the tensor's principal value of largest size. A coupling is the size of eQVzz/h, for the isotope's tabulated quadrupole moment Q (Stone, IAEA, INDC(NDS)-0833, 2021). A site's number counts its element's sites in the structure's order.", "The gradients are those of the magnetic state, whose order, uneven filling of the orbitals or slight distortion can give a site a gradient or an asymmetry that the structure's symmetry forbids. Where it makes a site's atoms differ, the largest is given. An NQR line leaves out the hyperfine field of that order, which would split it.", "The remaining notes are on the crystal's structure and ground state.", "In our tests on oxides, the gap in r²SCAN with a U missed measured ones by 0.5 eV on average, and was about as often too wide as too narrow.", "r²SCAN+U can choose the wrong magnetic order, or give one to a crystal that really has none."], "caution": "Some of these results are doubtful; see the notes after them.", "values": {"sites": {"Cr1": {"Vzz_1e21_V_per_m2": 0.41, "asymmetry": 0.87, "isotope": "53Cr", "quadrupole_coupling_size_MHz": 1.5, "highest_NQR_line_MHz": 0.842}, "Cr2": {"Vzz_1e21_V_per_m2": -0.43, "asymmetry": 0.97, "isotope": "53Cr", "quadrupole_coupling_size_MHz": 1.56, "highest_NQR_line_MHz": 0.894}, "Cr3": {"Vzz_1e21_V_per_m2": 0.48, "asymmetry": 0.26, "isotope": "53Cr", "quadrupole_coupling_size_MHz": 1.72, "highest_NQR_line_MHz": 0.871}, "Cr4": {"Vzz_1e21_V_per_m2": -0.41, "asymmetry": 0.47, "isotope": "53Cr", "quadrupole_coupling_size_MHz": 1.48, "highest_NQR_line_MHz": 0.768}, "V1": {"Vzz_1e21_V_per_m2": 7.32, "asymmetry": 0.31, "Vzz_axis": "at 63° to its shortest bond (to O)", "isotope": "51V", "quadrupole_coupling_size_MHz": 9.21, "highest_NQR_line_MHz": 1.95}, "V2": {"Vzz_1e21_V_per_m2": 6.92, "asymmetry": 0.85, "Vzz_axis": "at 59° to its shortest bond (to O)", "isotope": "51V", "quadrupole_coupling_size_MHz": 8.7, "highest_NQR_line_MHz": 1.72}, "V3": {"Vzz_1e21_V_per_m2": -8.09, "asymmetry": 0.39, "Vzz_axis": "towards a neighbouring O", "isotope": "51V", "quadrupole_coupling_size_MHz": 10.2, "highest_NQR_line_MHz": 2.15}, "V4": {"Vzz_1e21_V_per_m2": 7.22, "asymmetry": 0.6, "Vzz_axis": "at 59° to its shortest bond (to O)", "isotope": "51V", "quadrupole_coupling_size_MHz": 9.08, "highest_NQR_line_MHz": 1.87}, "O1": {"Vzz_1e21_V_per_m2": -4.2, "asymmetry": 0.47, "isotope": "17O", "quadrupole_coupling_size_MHz": 2.6, "highest_NQR_line_MHz": 0.749}, "O2": {"Vzz_1e21_V_per_m2": -4.13, "asymmetry": 0.45, "isotope": "17O", "quadrupole_coupling_size_MHz": 2.56, "highest_NQR_line_MHz": 0.74}, "O3": {"Vzz_1e21_V_per_m2": -4.01, "asymmetry": 0.35, "isotope": "17O", "quadrupole_coupling_size_MHz": 2.48, "highest_NQR_line_MHz": 0.728}, "O4": {"Vzz_1e21_V_per_m2": -4.25, "asymmetry": 0.5, "isotope": "17O", "quadrupole_coupling_size_MHz": 2.63, "highest_NQR_line_MHz": 0.755}, "O5": {"Vzz_1e21_V_per_m2": -3.53, "asymmetry": 0.7, "isotope": "17O", "quadrupole_coupling_size_MHz": 2.18, "highest_NQR_line_MHz": 0.607}, "O6": {"Vzz_1e21_V_per_m2": -4.26, "asymmetry": 0.34, "isotope": "17O", "quadrupole_coupling_size_MHz": 2.63, "highest_NQR_line_MHz": 0.773}, "O7": {"Vzz_1e21_V_per_m2": -2.94, "asymmetry": 0.56, "isotope": "17O", "quadrupole_coupling_size_MHz": 1.82, "highest_NQR_line_MHz": 0.518}, "O8": {"Vzz_1e21_V_per_m2": -4.07, "asymmetry": 0.35, "isotope": "17O", "quadrupole_coupling_size_MHz": 2.52, "highest_NQR_line_MHz": 0.74}, "O9": {"Vzz_1e21_V_per_m2": -3.53, "asymmetry": 0.42, "isotope": "17O", "quadrupole_coupling_size_MHz": 2.19, "highest_NQR_line_MHz": 0.635}, "O10": {"Vzz_1e21_V_per_m2": -3.93, "asymmetry": 0.25, "isotope": "17O", "quadrupole_coupling_size_MHz": 2.43, "highest_NQR_line_MHz": 0.72}, "O11": {"Vzz_1e21_V_per_m2": -3.99, "asymmetry": 0.28, "isotope": "17O", "quadrupole_coupling_size_MHz": 2.47, "highest_NQR_line_MHz": 0.73}, "O12": {"Vzz_1e21_V_per_m2": -4.27, "asymmetry": 0.43, "isotope": "17O", "quadrupole_coupling_size_MHz": 2.64, "highest_NQR_line_MHz": 0.766}}}, "structure": {"cell": {"a": 4.986, "b": 5.442, "c": 8.65, "alpha": 105.16, "beta": 90.11, "gamma": 117.6}, "sites": [["Cr", "1a", 0, 0, 0], ["Cr", "1a", 0.0406, 0.0845, 0.3441], ["Cr", "1a", 0.5403, 0.0845, 0.8477], ["Cr", "1a", 0.7475, 0.4951, 0.2466], ["V", "1a", 0.2445, 0.4906, 0.7494], ["V", "1a", 0.2978, 0.5914, 0.0976], ["V", "1a", 0.4963, 0.9924, 0.4993], ["V", "1a", 0.7939, 0.5908, 0.5982], ["O", "1a", 0.0502, 0.793, 0.4468], ["O", "1a", 0.0454, 0.7942, 0.1452], ["O", "1a", 0.0899, 0.7945, 0.7985], ["O", "1a", 0.4517, 0.287, 0.0466], ["O", "1a", 0.4885, 0.2924, 0.7045], ["O", "1a", 0.4937, 0.2909, 0.3939], ["O", "1a", 0.5525, 0.7961, 0.6454], ["O", "1a", 0.5499, 0.7959, 0.9518], ["O", "1a", 0.5915, 0.7857, 0.2958], ["O", "1a", 0.949, 0.2911, 0.5455], ["O", "1a", 0.9893, 0.2897, 0.8954], ["O", "1a", 0.9919, 0.2904, 0.2]], "relaxed_in": "r²SCAN+U (U = 1 eV on Cr and 1 eV on V)", "starting_structure": "a calculated one from the Materials Project"}, "ground_state": {"method": "r²SCAN+U", "program": "dft", "energy_above_hull_meV_per_atom": 7, "magnetic_order": "antiferromagnetic"}, "notes_on_the_results": {"notes": ["By Löwdin's projections, V1's d orbitals hold 3.29 electrons, and dxy + dx²−y² − (dxz + dyz)/2 − dz² is +0.45, with z along the axis of Vzz; V3's d orbitals hold 3.29 electrons, and dxy + dx²−y² − (dxz + dyz)/2 − dz² is −0.63, with z along the axis of Vzz; V4's d orbitals hold 3.29 electrons, and dxy + dx²−y² − (dxz + dyz)/2 − dz² is +0.46, with z along the axis of Vzz. These counts move charge from anions to cations, so they compare only between sites with like neighbours, and to about 0.03 electron. A positive imbalance makes Vzz more positive, but uneven p orbitals, which aren't counted, often outweigh it.", "Where the asymmetry is near 1, Vzz's sign and axis say little.", "The remaining notes are on the crystal's structure and ground state.", "The electrons with a U may settle in several states, and this is the lowest that a search found in this cell."]}, "run_times": {"this_property": ["r²SCAN+U single point with electric field gradients (40 atoms, 128 k-points, spin-polarised): 5.4 min on 16 vCPUs (AMD EPYC).", "r²SCAN+U single point (40 atoms, 128 k-points, spin-polarised): 5.6 min on 16 vCPUs (AMD EPYC).", "Together these used 2.9 vCPU-hours."]}}